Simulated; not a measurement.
{"formula": "LiSrPdAs2", "space_group": "I-4m2", "property": "electric field gradients and quadrupole couplings", "method": {"name": "r²SCAN", "program": "dft", "known_error": "In our tests on 74 crystals, 83 quadrupole couplings of various elements lay typically 10% from the measured ones, and within 25% four times in five, though small ones can be far off."}, "notes": ["The gradients are for atoms at rest. Vzz is the tensor's principal value of largest size. A coupling is the size of eQVzz/h, for the isotope's tabulated quadrupole moment Q (Stone, IAEA, INDC(NDS)-0833, 2021)."], "caution": "Some of these results are doubtful; see the notes after them.", "structure": {"cell": {"a": 4.302, "c": 10.626}, "sites": [["Li", "2a", 0, 0, 0], ["Sr", "2c", 0, 0.5, 0.25], ["Pd", "2b", 0, 0, 0.5], ["As", "4f", 0, 0.5, 0.6315]], "relaxed_in": "r²SCAN", "starting_structure": "a calculated one from the Open Quantum Materials Database"}, "values": {"sites": {"Li": {"Vzz_1e21_V_per_m2": -0.03}, "Sr": {"Vzz_1e21_V_per_m2": -0.12, "asymmetry": 0.0, "isotope": "87Sr", "quadrupole_coupling_size_MHz": 0.849, "highest_NQR_line_MHz": 0.141}, "Pd": {"Vzz_1e21_V_per_m2": null}, "As": {"Vzz_1e21_V_per_m2": 19.8, "asymmetry": 0.8, "Vzz_axis": "along c (towards a neighbouring As)", "isotope": "75As", "quadrupole_coupling_size_MHz": 149, "highest_NQR_line_MHz": 82.1}}}, "ground_state": {"method": "r²SCAN", "program": "dft", "energy_above_hull_meV_per_atom": 0, "magnetic_order": "none"}, "notes_on_the_results": {"notes": ["In 10²¹ V/m², Vzz comes out as −0.12 (asymmetry 0.00) at Pd. That isn't given as a value, since it's what is left of large parts that cancel, on which our codes have disagreed.", "By Löwdin's projections, As's p orbital along the axis of Vzz holds 1.03 electrons, and the two across it 1.39 each on average. These counts move charge from anions to cations, so they compare only between sites with like neighbours, and to about 0.03 electron. In our tests such counts followed large changes of a gradient, but not always those of about 10%.", "At Li and Sr, a coarser mesh of k-points may change the gradient by up to a quarter, or by 0.04 × 10²¹ V/m² where it is small.", "At Li the asymmetry comes out as 0.00, and 7Li's coupling and highest NQR line as 0.025 and 0.012 MHz. Only Vzz is given as a value, and it shows only that the gradient is near zero, since in a metal so small a one may be mostly the k-mesh's noise.", "Where the asymmetry is near 1, Vzz's sign and axis say little."]}, "run_times": {"this_property": ["r²SCAN single point with electric field gradients, 2 runs (5 atoms): 11 s (1,944 k-points) and 21 s (4,000 k-points) on 4 vCPUs (AMD EPYC).", "r²SCAN single point (5 atoms, 864 k-points): 18 s on 4 vCPUs (Intel Xeon).", "Together these used 3.3 vCPU-minutes."]}}